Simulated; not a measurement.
{"subject": "A step of wet etching: the Si–H bond of Si(SiH₃)(OH)₂–H, attacked in water by HF, with 3 further water molecules", "context": "The cluster is a free molecule that stands for one site of silicon, with no lattice to hold it. The etchant is met in dilute HF. Clusters and etchants are crossed systematically, so this needn't be a workable etch, and one step's rate isn't a film's etch rate.", "cluster_smiles": "O[Si:1](O)([SiH3])[H:2]", "etchant_smiles": "[FH:3]", "numbered_atoms": "1 is the centre, 2 leaves it, and 3 or an atom like it attacks. Protons on N, O, S and halogens are free to move, so the names are of the starting forms.", "total_charge": 0, "method": {"search": "A learned potential (OrbMol-v2), with a correction for the solvent that we fitted to DFT, searched at random for the complexes, intermediates and saddles, with protons passing directly or by way of the other molecules. It kept only paths on which the named etchant breaks the named bond, though a water may bind the centre too, and which leave the cluster's other bonds whole. So an attack by another of the molecules, on another bond or on a capping group may be faster. Most of that search ran on a quicker network that we taught to copy the potential, which then refined the lowest. All structures are closed shells, so no path by way of radicals, or of the solid's own electrons and holes, was searched.", "structures_and_vibrations": "B3LYP-D4 in PySCF, in a C-PCM continuum of water with SMD's radii (but at least 2 Å for metals), then converged the lowest candidates, followed each saddle downhill to both its ends by relaxations in short steps, and gave the vibrations, by differences of its forces. Its basis is def2-SVP on H to F, and def2-TZVP on heavier atoms without the main groups' f functions, with diffuse functions on N, chalcogens and halogens. Every structure, vibration and energy here is from DFT or beyond. ", "energies": "Final energies are single points by PySCF, in the def2-TZVPD basis with density fitting, in SMD's continuum of water at 25 °C, with SMD18's radii for Br and I and at least 2 Å for each metal. Elements past Kr have def2's scalar-relativistic core potentials, and there is no other relativity, no spin–orbit coupling and no counterpoise correction. The second continuum is C-PCM, with 1.2 times the van der Waals radii (1.32 Å for H, and at least 2.4 Å for metals) and no surface tensions. The values in a vacuum are on the same structures. There most ions with two or more negative charges don't bind their last electrons, which only the basis holds in. CCSD(T) is a composite estimate of its basis limit in a vacuum, with ωB97M-V's solvation energy added: Hartree–Fock in quadruple zeta, MP2's correlation extrapolated from triple and quadruple zeta (both by PySCF), and Psi4's DLPNO-CCSD(T) less its local MP2 in triple zeta, with its normal cut-offs, but for a tight one on pairs and looser ones on triples. The bases are jun-cc-pV(n+d)Z for H, B to F and Al to Cl, cc-pwCVnZ for the d block, and aug-cc-pwCVnZ less its highest diffuse shell for the heavier p block, with core potentials from Cu on. The d block's outer cores and the heavier p block's d shells are correlated, and other cores are frozen. On 14 small reactions of ours, the local approximation was 0.014 eV (0.6% of their mean size) from canonical CCSD(T) on average, and at most 0.04 eV (3%), and bound every complex a little too weakly. ωB97M-V was repeated in def2-QZVPPD, as a check of the basis. Psi4 repeated ωB97M-V as a second code, with PCMSolver's IEF-PCM on the same spheres, in the median of five tilings. It began from PySCF's orbitals in a small basis, and took from PySCF SMD's surface tensions and any core potentials' integrals.", "charges_and_bond_orders": "Charges, Wiberg's bond orders (both in intrinsic atomic orbitals) and frontier levels are ωB97M-V's in SMD. Atoms are numbered by their lines in that point's own structure, and angles are in degrees.", "free_energies": "A free energy adds to each method's energy the zero-point and thermal terms of a rigid rotor and harmonic oscillator, with Grimme's free-rotor entropy for soft modes, at 1 mol/L. Each state is the lowest arrangement that was found for it, with no symmetry number or entropy of conformers, so values are for one bond. Changes of conformer and of hydrogen bonds, the moves of protons away from an intermediate's centre or within the reactants' and products' complexes, and a metal's uptake of water are all taken to be fast.", "barriers_and_rates": "The barrier is the largest rise in free energy along the path, from the separate reactants, their complex, or any intermediate that is reached before that rise's top. B3LYP-D4, with estimated thermal terms, judges which minima off the path are so reached. But where such a minimum seemed deep enough to raise the barrier, and its way in lay within about 30 kJ/mol of that top, ωB97M-V at 25 °C settles it for all methods. Every method's barrier is along the path that is lowest by ωB97M-V, which needn't be its own lowest. Rates are Eyring's, with no tunnelling or recrossing. The continuum is that of pure water at 25 °C at every temperature, which is a rough stand-in for a hot or concentrated bath, and its own entropy is counted in the energy. Bringing molecules together costs a gas's entropy here, so a barrier from the separate reactants probably grows too fast with temperature, by roughly 15 kJ/mol in 100 K, and these rates give no reliable activation energy."}, "known_errors": "These calculations missed their check against measurements, in every method. On 31 measured rates of molecules in water, ωB97M-V's barriers are 13 kJ/mol (17%) off on average, which is over a hundredfold in rate. It orders 49 of 53 clearly different pairs of molecules' rates rightly, but its differences are about as far off as the measured ones are large. Against 19 etch rates of Si, Ge and their compounds, each taken as one site's barrier, it's 27 kJ/mol (30%) off, and orders only 16 of 21 clear pairs rightly, so it doesn't predict selectivities. Its 22 activation energies are 30 kJ/mol (51%) too low on average. No molecule tested an oxidation, fluoride's attack on Si, or any bond of Si or Ge but Si–O, and nothing tested HfO₂, ZrO₂, a low-k film or any III–V compound but AlN. For Si–Si and Si–H bonds, ωB97M-V's barriers are 4 kJ/mol (5%) off on average against five etch rates of silicon, in baths with no oxidant. In our own tests, three new searches in place of the one, with an earlier and less thorough way of following them up, moved 102 barriers by 4 kJ/mol (6%) on average, 13 of them by over 10, and by at most 26. Converging and vibrating the structures again in a triple-zeta basis on every atom moved 21 smaller cases' barriers by 1.2 kJ/mol (1.4%) on average, and by at most 4. The forces leave out the grid's response. Adding it, on a finer grid, moved 34 structures' free energies by 0.3 kJ/mol on average (0.4% of a typical barrier), and by at most 3.", "separate_reactants": {"about": "The zero of every level is the cluster alone at 1 mol/L, and the etchant together with its waters at 1 mol/L, each in the continuum.", "cluster": {"centre": "Si2", "centre's_charge": 1.24, "centre's_neighbours": [{"atoms": "Si2–H6", "group": "H, which leaves", "length_ang": 1.486, "bond_order": 0.87, "charge": -0.21}, {"atoms": "Si2–O1", "group": "OH", "length_ang": 1.658, "bond_order": 0.75, "charge": -0.92, "hydrogen_bonds_accepted": 0, "angle_from_the_leaving_atom": 109}, {"atoms": "Si2–O3", "group": "OH", "length_ang": 1.658, "bond_order": 0.75, "charge": -0.92, "hydrogen_bonds_accepted": 0, "angle_from_the_leaving_atom": 109}, {"atoms": "Si2–Si4", "group": "SiH₃", "length_ang": 2.342, "bond_order": 0.96, "charge": 0.35, "angle_from_the_leaving_atom": 115}], "highest_filled_eV": -10.141, "lowest_empty_eV": 0.832}, "etchant_with_its_waters": {"molecules": "HF + 3 H₂O", "highest_filled_eV": -11.694}}, "mechanism": "associative: the centre takes a new group, and the bond breaks afterwards", "lowest_path_found": [{"point": "the reactants' complex", "molecules": "Si₂H₆O₂ + HF + 3 H₂O", "free_energy_at_25_C_kJ_per_mol": {"ωB97M-V": 16.4, "PBE0-D3(BJ)": 12.0, "r²SCAN-D4": 8.7, "LC-ωPBE-D3(BJ)": 17.3, "CCSD(T)": 19.8, "ωB97M-V in C-PCM": 19.0}, "energy_without_thermal_terms_by_ωB97M-V_kJ_per_mol": -37.2, "centre": "Si2", "centre's_charge": 1.22, "centre's_neighbours": [{"atoms": "Si2–H5", "group": "H, which leaves", "length_ang": 1.479, "bond_order": 0.89, "charge": -0.18}, {"atoms": "Si2–O1", "group": "OH", "length_ang": 1.65, "bond_order": 0.77, "charge": -0.93, "hydrogen_bonds_accepted": 0, "angle_from_the_leaving_atom": 105}, {"atoms": "Si2–O3", "group": "OH", "length_ang": 1.663, "bond_order": 0.74, "charge": -0.9, "hydrogen_bonds_accepted": 1, "angle_from_the_leaving_atom": 106}, {"atoms": "Si2–Si4", "group": "SiH₃", "length_ang": 2.355, "bond_order": 0.93, "charge": 0.3, "angle_from_the_leaving_atom": 115}]}, {"point": "saddle 1", "what": "Between the two ends of its descents, Si2–F6 forms and H11 moves from F6 to O7.", "unstable_mode_per_cm": "139i", "that_mode_mostly_changes": ["Si2–F6", "F6–H11"], "free_energy_at_25_C_kJ_per_mol": {"ωB97M-V": 51.1, "PBE0-D3(BJ)": 51.8, "r²SCAN-D4": 46.7, "LC-ωPBE-D3(BJ)": 53.0, "CCSD(T)": 61.7, "ωB97M-V in C-PCM": 58.4}, "energy_without_thermal_terms_by_ωB97M-V_kJ_per_mol": -6.0, "centre": "Si2", "centre's_charge": 1.24, "centre's_neighbours": [{"atoms": "Si2–H5", "group": "H, which leaves", "length_ang": 1.475, "bond_order": 0.87, "charge": -0.2}, {"atoms": "Si2–O1", "group": "OH", "length_ang": 1.707, "bond_order": 0.67, "charge": -0.94, "hydrogen_bonds_accepted": 0, "angle_from_the_leaving_atom": 96}, {"atoms": "Si2–O3", "group": "OH", "length_ang": 1.692, "bond_order": 0.68, "charge": -0.88, "hydrogen_bonds_accepted": 1, "angle_from_the_leaving_atom": 115}, {"atoms": "Si2–Si4", "group": "SiH₃", "length_ang": 2.342, "bond_order": 0.93, "charge": 0.31, "angle_from_the_leaving_atom": 122}, {"atoms": "Si2–F6", "group": "F", "length_ang": 2.204, "bond_order": 0.2, "charge": -0.64, "hydrogen_bonds_accepted": 1, "angle_from_the_leaving_atom": 78}], "other_changing_bonds": [{"atoms": "F6–H11", "length_ang": 1.297, "bond_order": 0.28}, {"atoms": "O7–H11", "length_ang": 1.089, "bond_order": 0.55}]}, {"point": "intermediate 1", "what": "an adduct", "molecules": "Si₂H₆O₂F⁻ + H₃O⁺ + 2 H₂O", "free_energy_at_25_C_kJ_per_mol": {"ωB97M-V": 43.9, "PBE0-D3(BJ)": 42.6, "r²SCAN-D4": 37.8, "LC-ωPBE-D3(BJ)": 45.7, "CCSD(T)": 53.5, "ωB97M-V in C-PCM": 51.0}, "energy_without_thermal_terms_by_ωB97M-V_kJ_per_mol": -18.4, "centre": "Si2", "centre's_charge": 1.28, "centre's_neighbours": [{"atoms": "Si2–H5", "group": "H, which leaves", "length_ang": 1.49, "bond_order": 0.85, "charge": -0.23}, {"atoms": "Si2–O1", "group": "OH", "length_ang": 1.726, "bond_order": 0.62, "charge": -0.86, "hydrogen_bonds_accepted": 1, "angle_from_the_leaving_atom": 116}, {"atoms": "Si2–O3", "group": "OH", "length_ang": 1.783, "bond_order": 0.55, "charge": -0.91, "hydrogen_bonds_accepted": 1, "angle_from_the_leaving_atom": 93}, {"atoms": "Si2–Si4", "group": "SiH₃", "length_ang": 2.358, "bond_order": 0.9, "charge": 0.28, "angle_from_the_leaving_atom": 126}, {"atoms": "Si2–F6", "group": "F", "length_ang": 1.787, "bond_order": 0.42, "charge": -0.68, "hydrogen_bonds_accepted": 0, "angle_from_the_leaving_atom": 88}], "imaginary_modes_counted_as_real_per_cm": ["24i"]}, {"point": "saddle 2", "what": "Between the two ends of its descents, Si2–H5 breaks and H16 moves from O7 to H5.", "unstable_mode_per_cm": "740i", "that_mode_mostly_changes": ["O7–H16", "H5–H16"], "free_energy_at_25_C_kJ_per_mol": {"ωB97M-V": 64.4, "PBE0-D3(BJ)": 55.8, "r²SCAN-D4": 40.6, "LC-ωPBE-D3(BJ)": 68.3, "CCSD(T)": 71.7, "ωB97M-V in C-PCM": 66.1}, "energy_without_thermal_terms_by_ωB97M-V_kJ_per_mol": 8.5, "centre": "Si2", "centre's_charge": 1.46, "centre's_neighbours": [{"atoms": "Si2–H5", "group": "H, which leaves", "length_ang": 1.727, "bond_order": 0.35, "charge": -0.27}, {"atoms": "Si2–O1", "group": "OH", "length_ang": 1.68, "bond_order": 0.69, "charge": -0.88, "hydrogen_bonds_accepted": 1, "angle_from_the_leaving_atom": 86}, {"atoms": "Si2–O3", "group": "OH", "length_ang": 1.68, "bond_order": 0.69, "charge": -0.88, "hydrogen_bonds_accepted": 1, "angle_from_the_leaving_atom": 86}, {"atoms": "Si2–Si4", "group": "SiH₃", "length_ang": 2.341, "bond_order": 0.89, "charge": 0.31, "angle_from_the_leaving_atom": 80}, {"atoms": "Si2–F6", "group": "F", "length_ang": 1.697, "bond_order": 0.51, "charge": -0.64, "hydrogen_bonds_accepted": 0, "angle_from_the_leaving_atom": 178}], "other_changing_bonds": [{"atoms": "H5–H16", "length_ang": 0.985, "bond_order": 0.41}, {"atoms": "O7–H16", "length_ang": 1.262, "bond_order": 0.4}]}, {"point": "the products' complex", "molecules": "Si₂H₅O₂F + H₂ + 3 H₂O", "free_energy_at_25_C_kJ_per_mol": {"ωB97M-V": -93.6, "PBE0-D3(BJ)": -83.6, "r²SCAN-D4": -96.9, "LC-ωPBE-D3(BJ)": -85.4, "CCSD(T)": -95.1, "ωB97M-V in C-PCM": -97.1}, "energy_without_thermal_terms_by_ωB97M-V_kJ_per_mol": -120.8, "centre": "Si2", "centre's_charge": 1.55, "centre's_neighbours": [{"atoms": "Si2–H5", "group": "H₂, which leaves", "length_ang": 4.354, "bond_order": 0, "charge": 0.0}, {"atoms": "Si2–O1", "group": "OH", "length_ang": 1.63, "bond_order": 0.81, "charge": -0.93, "hydrogen_bonds_accepted": 0}, {"atoms": "Si2–O3", "group": "OH", "length_ang": 1.627, "bond_order": 0.81, "charge": -0.93, "hydrogen_bonds_accepted": 0}, {"atoms": "Si2–Si4", "group": "SiH₃", "length_ang": 2.334, "bond_order": 0.93, "charge": 0.34}, {"atoms": "Si2–F6", "group": "F", "length_ang": 1.646, "bond_order": 0.57, "charge": -0.59, "hydrogen_bonds_accepted": 1}]}], "barrier": {"at_25_C_kJ_per_mol": {"ωB97M-V": 64.4, "PBE0-D3(BJ)": 55.8, "r²SCAN-D4": 46.7, "LC-ωPBE-D3(BJ)": 68.3, "CCSD(T)": 71.7, "ωB97M-V in C-PCM": 66.1}, "range_over_the_methods_kJ_per_mol": 25.0, "that_range_as_percent_of_ωB97M-V's_barrier": 39, "by_ωB97M-V_it_runs": "from the separate reactants to saddle 2", "its_parts_by_ωB97M-V_kJ_per_mol": {"energy_in_a_vacuum": -13.2, "the_continuum": 21.7, "zero_point_energy": 4.4, "thermal_enthalpy": -2.3, "minus_T_times_entropy": 53.8}, "the_same_rise_by_the_structures'_B3LYP-D4_kJ_per_mol": 71.2, "the_same_rise_in_repeats_kJ_per_mol": {"ωB97M-V/def2-QZVPPD": 66.0, "ωB97M-V by Psi4": 64.4}}, "rates": [{"celsius": 25, "barrier_by_ωB97M-V_kJ_per_mol": 64.4, "log10_of_the_rate_per_second_with_1_mol_per_L_of_etchant": {"ωB97M-V": 1.5, "PBE0-D3(BJ)": 3.0, "r²SCAN-D4": 4.6, "LC-ωPBE-D3(BJ)": 0.8, "CCSD(T)": 0.2, "ωB97M-V in C-PCM": 1.2}, "log10_of_the_dilute_rate_constant_from_the_separate_reactants_by_ωB97M-V_L_per_mol_s": 1.5}, {"celsius": 80, "barrier_by_ωB97M-V_kJ_per_mol": 74.7, "log10_of_the_rate_per_second_with_1_mol_per_L_of_etchant": {"ωB97M-V": 1.8, "PBE0-D3(BJ)": 3.1, "r²SCAN-D4": 4.5, "LC-ωPBE-D3(BJ)": 1.2, "CCSD(T)": 0.7, "ωB97M-V in C-PCM": 1.6}}], "another_path": {"mechanism": "associative: the centre takes a new group, and the bond breaks afterwards", "points": ["the reactants' complex", {"point": "saddle 3", "what": "Between the two ends of its descents, Si2–F6 forms, H15 moves from F6 to O9, H19 moves from O8 to O3 and H21 moves from O9 to O8.", "unstable_mode_per_cm": "537i", "that_mode_mostly_changes": ["O8–H21", "O9–H21"], "free_energy_at_25_C_kJ_per_mol": {"ωB97M-V": 55.6, "PBE0-D3(BJ)": 55.0, "r²SCAN-D4": 46.4, "LC-ωPBE-D3(BJ)": 56.9, "CCSD(T)": 67.6, "ωB97M-V in C-PCM": 66.5}, "energy_without_thermal_terms_by_ωB97M-V_kJ_per_mol": 4.9, "centre": "Si2", "centre's_charge": 1.27, "centre's_neighbours": [{"atoms": "Si2–H5", "group": "H, which leaves", "length_ang": 1.483, "bond_order": 0.85, "charge": -0.22}, {"atoms": "Si2–O1", "group": "OH", "length_ang": 1.746, "bond_order": 0.61, "charge": -0.96, "hydrogen_bonds_accepted": 0, "angle_from_the_leaving_atom": 91}, {"atoms": "Si2–O3", "group": "OH", "length_ang": 1.7, "bond_order": 0.66, "charge": -0.88, "hydrogen_bonds_accepted": 1, "angle_from_the_leaving_atom": 117}, {"atoms": "Si2–Si4", "group": "SiH₃", "length_ang": 2.356, "bond_order": 0.9, "charge": 0.27, "angle_from_the_leaving_atom": 124}, {"atoms": "Si2–F6", "group": "F", "length_ang": 1.918, "bond_order": 0.33, "charge": -0.64, "hydrogen_bonds_accepted": 1, "angle_from_the_leaving_atom": 83}], "other_changing_bonds": [{"atoms": "O3–H19", "length_ang": 1.565, "bond_order": 0.17}, {"atoms": "F6–H15", "length_ang": 1.495, "bond_order": 0.16}, {"atoms": "O8–H19", "length_ang": 1.021, "bond_order": 0.67}, {"atoms": "O8–H21", "length_ang": 1.237, "bond_order": 0.39}, {"atoms": "O9–H21", "length_ang": 1.184, "bond_order": 0.44}]}, {"point": "intermediate 2", "what": "an adduct", "molecules": "Si₂H₇O₂F + 3 H₂O", "free_energy_at_25_C_kJ_per_mol": {"ωB97M-V": 9.6, "PBE0-D3(BJ)": 13.6, "r²SCAN-D4": 10.7, "LC-ωPBE-D3(BJ)": 12.9, "CCSD(T)": 14.1, "ωB97M-V in C-PCM": 10.1}, "energy_without_thermal_terms_by_ωB97M-V_kJ_per_mol": -46.0, "centre": "Si2", "centre's_charge": 1.26, "centre's_neighbours": [{"atoms": "Si2–H5", "group": "H, which leaves", "length_ang": 1.479, "bond_order": 0.86, "charge": -0.21}, {"atoms": "Si2–O1", "group": "OH", "length_ang": 1.692, "bond_order": 0.68, "charge": -0.88, "hydrogen_bonds_accepted": 1, "angle_from_the_leaving_atom": 117}, {"atoms": "Si2–O3", "group": "OH₂", "length_ang": 1.973, "bond_order": 0.37, "charge": -0.73, "hydrogen_bonds_accepted": 0, "angle_from_the_leaving_atom": 84}, {"atoms": "Si2–Si4", "group": "SiH₃", "length_ang": 2.352, "bond_order": 0.92, "charge": 0.3, "angle_from_the_leaving_atom": 124}, {"atoms": "Si2–F6", "group": "F", "length_ang": 1.724, "bond_order": 0.48, "charge": -0.66, "hydrogen_bonds_accepted": 0, "angle_from_the_leaving_atom": 93}], "imaginary_modes_counted_as_real_per_cm": ["4i"]}, {"point": "saddle 4", "what": "Between the two ends of its descents, Si2–H5 breaks, H16 moves from O3 to O8, H17 moves from O7 to H5 and H19 moves from O8 to O7.", "unstable_mode_per_cm": "838i", "that_mode_mostly_changes": ["H5–H17", "O7–H17"], "free_energy_at_25_C_kJ_per_mol": {"ωB97M-V": 67.6, "PBE0-D3(BJ)": 61.2, "r²SCAN-D4": 46.4, "LC-ωPBE-D3(BJ)": 70.7, "CCSD(T)": 76.3, "ωB97M-V in C-PCM": 74.2}, "energy_without_thermal_terms_by_ωB97M-V_kJ_per_mol": 21.6, "centre": "Si2", "centre's_charge": 1.44, "centre's_neighbours": [{"atoms": "Si2–H5", "group": "H, which leaves", "length_ang": 1.683, "bond_order": 0.41, "charge": -0.3}, {"atoms": "Si2–O1", "group": "OH", "length_ang": 1.678, "bond_order": 0.71, "charge": -0.92, "hydrogen_bonds_accepted": 0, "angle_from_the_leaving_atom": 86}, {"atoms": "Si2–O3", "group": "OH", "length_ang": 1.677, "bond_order": 0.7, "charge": -0.9, "hydrogen_bonds_accepted": 1, "angle_from_the_leaving_atom": 88}, {"atoms": "Si2–Si4", "group": "SiH₃", "length_ang": 2.346, "bond_order": 0.88, "charge": 0.29, "angle_from_the_leaving_atom": 82}, {"atoms": "Si2–F6", "group": "F", "length_ang": 1.713, "bond_order": 0.49, "charge": -0.65, "hydrogen_bonds_accepted": 0, "angle_from_the_leaving_atom": 177}], "other_changing_bonds": [{"atoms": "H5–H17", "length_ang": 1.049, "bond_order": 0.33}, {"atoms": "O7–H17", "length_ang": 1.176, "bond_order": 0.47}, {"atoms": "O7–H19", "length_ang": 1.028, "bond_order": 0.65}, {"atoms": "O8–H19", "length_ang": 1.552, "bond_order": 0.18}], "other_imaginary_modes_counted_as_real_per_cm": ["38i"]}, "the products' complex"], "barrier_at_25_C_kJ_per_mol": {"ωB97M-V": 67.6, "PBE0-D3(BJ)": 61.2, "r²SCAN-D4": 46.4, "LC-ωPBE-D3(BJ)": 70.7, "CCSD(T)": 76.3, "ωB97M-V in C-PCM": 74.2}}, "net_reaction": {"about": "That bond's reaction with the neutral reagent, between separate molecules in the continuum with no explicit water, each at 1 mol/L but for water, which is pure. Against eight measured equilibria, ωB97M-V's net reactions are 28 kJ/mol (109%) too favourable for the four in which HF replaces a borate's OH, and 6 (47%) off on average for the rest. Against the NBS tables (Wagman et al., J. Phys. Chem. Ref. Data 11, Suppl. 2, 1982), ωB97M-V in SMD hydrates a lone HF 14 kJ/mol (43%) too weakly, and a water 4 kJ/mol (16%) too strongly, which by itself makes the side with HF too high.", "smiles": "F + O[SiH](O)[SiH3] >> O[Si](O)(F)[SiH3] + [H][H]", "free_energy_at_25_C_kJ_per_mol": {"ωB97M-V": -126.9, "PBE0-D3(BJ)": -117.9, "r²SCAN-D4": -134.8, "LC-ωPBE-D3(BJ)": -121.4, "CCSD(T)": -125.4, "ωB97M-V in C-PCM": -131.7}, "energy_without_thermal_terms_by_ωB97M-V_kJ_per_mol": -123.4}, "starts_in_the_search": 9393, "series": ["Si–H, with OH or SiH₃ on the centre, in which what changes is the number of SiH₃ groups on the centre", "Si(SiH₃)–H, with H or OH on the centre, in which what changes is the number of OH groups on the centre", "Si(SiH₃)(OH)₂–H with each etchant"], "structures_ang": {"the separate cluster": ["O -0.580 -1.739 -0.447", "Si -0.658 -0.163 0.062", "O -0.784 -0.036 1.710", "Si 1.394 0.815 -0.506", "H -1.400 -2.255 -0.507", "H -1.851 0.473 -0.554", "H -1.647 -0.178 2.130", "H 1.439 2.221 -0.027", "H 2.509 0.057 0.121", "H 1.578 0.806 -1.981"], "the reactants' complex": ["O 1.117 -0.306 1.558", "Si 0.496 1.202 1.307", "O -1.136 1.158 0.992", "Si 1.625 2.251 -0.473", "H 0.630 1.890 2.610", "F -1.591 0.714 -1.625", "O -1.255 -1.597 -1.182", "O -2.201 -1.449 1.355", "O 1.439 -1.798 -0.732", "H 1.274 -0.879 0.769", "H -1.436 -0.330 -1.473", "H 3.008 2.612 -0.059", "H 1.718 1.324 -1.633", "H 0.928 3.489 -0.911", "H -1.396 1.110 0.043", "H -1.635 -1.679 -0.265", "H -0.281 -1.735 -1.072", "H -1.943 -0.503 1.412", "H -3.168 -1.454 1.428", "H 1.825 -2.686 -0.661", "H 1.984 -1.334 -1.389"], "saddle 1": ["O -3.054 1.168 1.514", "Si -2.033 0.641 0.252", "O -1.897 -1.010 0.600", "Si -0.053 1.847 0.583", "H -2.956 0.962 -0.852", "F -0.846 0.082 -1.520", "O 1.028 -1.392 -1.493", "O 3.242 0.015 -1.352", "O 0.418 -2.424 0.801", "H -2.666 1.222 2.400", "H 0.184 -0.705 -1.533", "H -0.053 2.584 1.881", "H 0.135 2.863 -0.490", "H 1.144 0.963 0.586", "H 0.921 -1.855 -0.594", "H 3.522 0.382 -2.206", "H 1.877 -0.849 -1.455", "H -2.499 -1.294 1.307", "H 3.066 0.791 -0.794", "H 0.951 -2.080 1.535", "H -0.430 -1.911 0.829"], "intermediate 1": ["O -0.072 0.518 1.780", "Si 1.450 0.709 0.989", "O 0.794 1.975 -0.081", "Si 1.931 -0.708 -0.832", "H 2.401 1.653 1.641", "F 2.105 -0.589 2.028", "O -1.287 1.468 -1.625", "O -2.072 -0.014 0.273", "O -1.752 -2.483 -0.461", "H -0.030 -0.129 2.502", "H 0.628 2.819 0.369", "H 1.255 -2.030 -0.652", "H 3.391 -1.010 -0.913", "H 1.526 -0.208 -2.177", "H -1.866 0.576 -0.557", "H -1.808 2.276 -1.754", "H -0.469 1.743 -1.106", "H -1.304 0.195 0.928", "H -1.964 -0.988 -0.005", "H -0.799 -2.655 -0.551", "H -2.058 -3.118 0.207"], "saddle 2": ["O -1.223 0.995 -0.569", "Si -0.346 -0.273 -1.236", "O -0.305 -1.708 -0.363", "Si 1.289 0.159 -2.855", "H 0.949 0.245 -0.217", "F -1.588 -0.775 -2.278", "O 1.028 0.452 2.019", "O -1.137 1.987 1.988", "O 0.195 -2.048 2.319", "H -2.100 1.118 -0.966", "H -0.902 -2.393 -0.704", "H 1.711 1.582 -2.733", "H 0.888 -0.085 -4.268", "H 2.482 -0.683 -2.561", "H -0.051 -2.024 1.363", "H 0.983 0.333 0.763", "H 0.254 1.070 2.176", "H -1.236 1.727 1.040", "H -0.969 2.941 1.978", "H 0.721 -0.458 2.308", "H -0.641 -2.162 2.796"], "the products' complex": ["O -0.611 0.637 1.037", "Si 0.421 -0.625 1.069", "O 1.542 -0.584 -0.109", "Si 1.411 -0.842 3.170", "H 1.727 3.353 -0.125", "F -0.488 -1.970 0.795", "O -2.408 -1.758 -1.414", "O -1.715 0.873 -1.416", "O 0.857 0.649 -2.377", "H -1.076 0.844 0.183", "H 1.339 -0.121 -0.975", "H 2.325 -2.013 3.172", "H 2.189 0.384 3.480", "H 0.366 -1.035 4.207", "H -2.073 -0.047 -1.514", "H 1.342 2.710 0.007", "H -1.810 -2.055 -0.705", "H -2.429 1.479 -1.663", "H -0.084 0.854 -2.162", "H -2.118 -2.246 -2.201", "H 1.293 1.511 -2.458"], "saddle 3": ["O -0.539 0.641 -2.490", "Si -0.944 -0.257 -1.048", "O -0.574 0.953 0.088", "Si 0.656 -1.974 -1.253", "H -2.358 -0.371 -1.482", "F -1.552 -1.301 0.441", "O 0.327 3.377 -0.848", "O 0.690 0.558 2.304", "O -0.381 -1.575 2.637", "H 0.402 0.834 -2.617", "H -0.070 3.598 -1.705", "H 1.743 -1.670 -2.232", "H 0.024 -3.246 -1.714", "H 1.325 -2.286 0.044", "H -0.887 -1.570 1.753", "H -0.283 1.813 -0.304", "H 0.073 4.110 -0.266", "H 1.642 0.476 2.124", "H 0.241 0.770 1.412", "H 0.244 -2.320 2.601", "H 0.222 -0.559 2.554"], "intermediate 2": ["O -0.358 -1.344 0.856", "Si 1.114 -0.511 0.887", "O 0.094 1.125 0.468", "Si 2.321 -0.276 -1.118", "H 1.451 0.207 2.136", "F 2.023 -1.907 1.331", "O -1.982 -1.353 -1.374", "O -1.613 1.809 2.403", "O -1.270 1.230 -1.797", "H -0.265 -2.276 1.111", "H -0.541 1.399 1.190", "H 2.329 -1.573 -1.851", "H 3.740 0.062 -0.812", "H 1.802 0.766 -2.044", "H -1.621 -2.003 -1.996", "H -1.402 -1.410 -0.577", "H -1.568 0.284 -1.801", "H -1.173 2.257 3.143", "H -2.006 1.013 2.797", "H -0.408 1.190 -0.402", "H -0.666 1.312 -2.551"], "saddle 4": ["O 1.376 -0.451 -1.625", "Si 0.783 0.539 -0.406", "O -0.800 0.283 0.085", "Si 2.239 1.770 0.961", "H 1.235 -0.694 0.648", "F 0.391 1.825 -1.468", "O 0.576 -2.818 0.707", "O -1.872 -2.178 0.327", "O -2.724 2.065 -0.705", "H 1.364 -0.039 -2.503", "H -1.464 0.940 -0.242", "H 3.592 1.144 0.916", "H 2.408 3.218 0.646", "H 1.773 1.672 2.374", "H 0.723 -3.132 1.618", "H -1.589 -1.234 0.190", "H 0.943 -1.702 0.665", "H -2.227 -2.472 -0.526", "H -0.439 -2.719 0.577", "H -2.673 2.291 -1.647", "H -3.613 1.692 -0.592"]}, "run_times": ["search by a learned potential (OrbMol-v2) plus a model of solvation, 2 runs (11 to 21 atoms): 238 to 1,252 s each on 16 vCPUs (AMD EPYC).", "convergence of saddles, with the descents to their ends, by B3LYP-D4 in C-PCM water, in PySCF, 4 runs (21 atoms): 354 to 530 s each on 8 vCPUs (AMD EPYC).", "relaxation of the lowest candidates by B3LYP-D4 in C-PCM water, in PySCF, 4 runs (21 atoms): 279 to 314 s each on 8 vCPUs (AMD EPYC).", "vibrations by B3LYP-D4 in C-PCM water, in PySCF, 8 runs (21 atoms): 276 to 370 s each on 16 vCPUs (AMD EPYC).", "search by a learned potential (OrbMol-v2) plus a model of solvation, 4 runs (2 to 10 atoms): 11 to 263 s each on 4 vCPUs (AMD EPYC).", "relaxation of the lowest candidates by B3LYP-D4 in C-PCM water, in PySCF, 5 runs (2 to 11 atoms): 12 to 117 s each on 4 vCPUs (AMD EPYC).", "vibrations by B3LYP-D4 in C-PCM water, in PySCF, 5 runs (2 to 11 atoms): 4 to 159 s each on 4 vCPUs (AMD EPYC).", "def2-TZVPD single points in PySCF, in four functionals in SMD water, and in ωB97M-V also in C-PCM and a vacuum, 13 runs (2 to 21 atoms): 5 to 429 s each on 4 vCPUs (AMD EPYC, Intel Xeon).", "ωB97M-V/def2-QZVPPD single point in SMD water, in PySCF, 8 runs (21 atoms): 153 to 225 s each on 8 vCPUs (AMD EPYC, Intel Xeon).", "ωB97M-V/def2-QZVPPD single point in SMD water, in PySCF, 2 runs (10 to 11 atoms): 45 to 52 s each on 4 vCPUs (AMD EPYC, Intel Xeon)."]}